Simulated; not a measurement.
{"formula": "Ta3TeI7", "space_group": "P6_3mc", "property": "relaxed structure and formation energy", "method": {"name": "r²SCAN+rVV10", "program": "our DFT code", "known_error": "On layered crystals in our tests, it missed measured formation enthalpies by 0.08 eV per atom and volumes by 1.9% on average. Its competing phases and elements may have used any of our builds. Put on one zero, their energies agreed within 0.13 meV per atom in nine of ten, but about one magnetic run in fifty ended in another state."}, "notes": ["A learned potential took the relaxation's first steps, and DFT finished it. No distortion of lower symmetry was looked for, except any that an order of spins or orbitals brings, so the crystal may be unstable against one.", "The values with spin–orbit coupling rest on a further run, with no atom moved. All the others leave it out. In our tests on six compounds, our DFT code and VASP differed by 0.01 eV per atom on average in the coupling's effect on the formation energy.", "The hull is built from a list of measured and predicted phases of these elements, in the same method. Most of those were relaxed by a learned potential and then loosely by DFT, which in a few left the potential's cell as it was.", "In our tests the cohesive energies of 22 transition metals missed by 0.4 eV per atom on average, and a compound carries its elements' errors in proportion.", "A label such as I1 counts that element's sites, in the structure's order.", "The formation energy is relative to bcc Ta, trigonal Te and solid I₂."], "caution": "Some of these results are doubtful; see the notes after them.", "structure": {"cell": {"a": 7.62, "c": 14.027}, "sites": [["Ta", "6c", 0.1303, 0.8697, 0], ["Te", "2a", 0, 0, 0.1492], ["I", "2b", "1/3", "2/3", 0.8954], ["I", "6c", 0.1692, 0.8308, 0.3686], ["I", "6c", 0.4984, 0.5016, 0.6092]], "relaxed_in": "r²SCAN+rVV10", "before_relaxation": {"source": "a calculated one from the Materials Project", "space_group": "P6_3mc", "cell": {"a": 7.688, "c": 15.074}, "sites": [["Ta", "6c", 0.1307, 0.8693, 0], ["Te", "2a", 0, 0, 0.1403], ["I", "2b", "1/3", "2/3", 0.9036], ["I", "6c", 0.1672, 0.8328, 0.3758], ["I", "6c", 0.4985, 0.5015, 0.6006]]}}, "values": {"formation_energy_eV_per_atom": -0.554, "energy_above_hull_meV_per_atom": 0, "cohesive_energy_eV_per_atom": 3.98, "band_gap_eV": 0.71, "gap_is_direct": true, "least_direct_gap_eV": 0.71, "density_g_per_cm3": 7.34, "volume_Å3_per_atom": 32.06, "magnetic_order": "none", "formation_energy_with_spin_orbit_eV_per_atom": -0.538, "band_gap_with_spin_orbit_eV": 0.65, "least_direct_gap_with_spin_orbit_eV": 0.65, "dimensions_of_bonding": 2, "is_polar": true, "nearest_neighbours_Å": {"Ta–Te": 2.71, "Ta–I": 2.74}, "neighbours": {"Ta": "1 Te at 2.71 Å, 5 I (2 at 2.74, 2 at 2.92 and 1 at 3.05 Å) and 2 Ta at 2.98 Å [TaTeI₅ octahedron, uneven bonds, angles 77 to 112°]", "Te": "3 Ta at 2.71 Å", "I1": "3 Ta at 3.05 Å", "I2": "2 Ta at 2.74 Å (66° apart)", "I3": "2 Ta at 2.92 Å (105° apart)"}, "lowest_mixture_of_other_formulas": [{"formula": "Ta3I7", "space_group": "Cmce", "share_of_atoms": 0.625, "formation_energy_eV_per_atom": -0.549, "structure_is_from": "the Materials Project"}, {"formula": "TaI5", "space_group": "Pnma", "share_of_atoms": 0.239, "formation_energy_eV_per_atom": -0.528, "structure_is_from": "the Materials Project"}, {"formula": "TaTe2", "space_group": "C2/m", "share_of_atoms": 0.136, "formation_energy_eV_per_atom": -0.428, "structure_is_from": "the Materials Project"}], "energy_above_that_mixture_meV_per_atom": -26}, "notes_on_the_results": {"notes": ["Through its 1 Te and 5 I, Ta shares edges with 4 Ta.", "The strongest bonds, judged by their lengths, form layers, and the shortest contact between those is Te–I at 3.80 Å.", "Another structure of this formula, one built by analogy with a form of Nb₃TeI₇, in space group P3m1, lies 1 meV per atom above the crystal, which counts as a tie, and has nearly the same volume.", "No lower state came from starting with parallel or opposed spins.", "The band gap is direct, at Γ. The valence bands are as high at a point near k = (0.29, 0, 0), to within 0.01 eV. Here k is in the reciprocal axes of the conventional cell.", "At its size, the gap in r²SCAN+rVV10 is typically 20 to 40% too narrow, by our tests, and can be under half the real one."]}, "run_times": {"relaxation_and_ground_state": ["Our DFT code, r²SCAN+rVV10 single point, 5 runs (22 atoms): from 21 s (32 k-points, light settings) to 3.3 min (32 k-points, spin-polarised, light settings) on 4 vCPUs, summing to 6.2 min.", "Our DFT code, r²SCAN+rVV10 relaxation (22 atoms, 32 k-points, 8 steps): 25 s on 16 vCPUs (AMD EPYC).", "Our DFT code, r²SCAN+rVV10 relaxation (22 atoms, 75 k-points, 2 steps): 3 s on one H100 GPU.", "Our DFT code, r²SCAN+rVV10 single point with band energies, 2 runs (22 atoms, 48 k-points): 18 s (bands at 13 k-points) and 29 s (bands at 39 k-points) on 16 vCPUs (AMD EPYC).", "Our DFT code, r²SCAN+rVV10+SOC single point with band energies (22 atoms, 32 k-points, bands at 7 k-points): 61 s on 16 vCPUs (AMD EPYC).", "Together these used 60 vCPU-minutes and 3 s of an H100."]}}